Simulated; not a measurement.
{"formula": "Rb2Ag2VTe4", "space_group": "C222", "property": "band gap", "method": {"name": "HSE06, without phonons or spin–orbit coupling", "program": "dft", "known_error": "In our tests on 44 magnetic insulators of 3d metals, HSE06 missed the measured gap, mostly an edge of absorption, by 0.7 eV on average, and was usually too wide."}, "notes": ["The least direct gap is taken within one spin.", "Spin–orbit coupling, which is left out, may narrow this gap.", "In our tests on 257 tellurides, it took 0.2 eV off the gap in the median, and up to 0.6.", "HSE06 can open a false gap in a magnetic chalcogenide, pnictide or intermetallic compound of V, Cr, Fe, Co or Ni that is really a metal, or make a real gap far too wide: in one of our tests three times the measured one.", "HSE06 with spin–orbit coupling isn't set up here for magnets.", "Coordinates of k are in the reciprocal axes of the conventional cell.", "The remaining notes are on the crystal's structure and ground state.", "r²SCAN+rVV10 can give a metal moments that are too large, or that the real one lacks, and can choose the wrong order."], "caution": "The crystal's structure or ground state is in some doubt; see the notes after the results.", "structure": {"cell": {"a": 6.487, "b": 14.288, "c": 6.437}, "sites": [["Rb", "4k", 0.25, 0.25, 0.2639], ["Ag", "2a", 0, 0, 0], ["Ag", "2c", 0.5, 0, 0.5], ["V", "2b", 0, 0.5, 0], ["Te", "8l", 0.2296, 0.3911, 0.7718]], "relaxed_in": "r²SCAN+rVV10", "starting_structure": "a calculated one, made by putting other elements into a structure from the Materials Project or the Crystallography Open Database and relaxing it with the learned potential PET-OMat"}, "values": {"band_gap_eV": 0.73, "gap_type": "indirect", "valence_top_at": "zone-boundary point k = (0, 0, 0.5)", "conduction_bottom_at": "Γ", "least_direct_gap_eV": 0.86, "least_direct_gap_at": "zone-boundary point k = (0, 0, 0.5)", "band_gap_with_spin_orbit_eV": null}, "ground_state": {"method": "r²SCAN+rVV10", "program": "dft", "energy_above_hull_meV_per_atom": 36, "band_gap_eV": 0.0, "band_gap_with_spin_orbit_eV": 0.0, "magnetic_order": "ferromagnetic", "kind_of_order_is_decided_in_this_method": false}, "notes_on_the_results": {"notes": ["Both edges belong to the majority spin.", "The structure was relaxed as a metal's, since r²SCAN+rVV10 leaves it no gap.", "The remaining notes are on the crystal's structure and ground state.", "The magnetic order is undecided, since the lowest states are too close to rank with confidence."]}, "run_times": {"this_property": ["HSE06 single point with band energies, 2 runs (9 atoms, 75 k-points, spin-polarised): 71 s (bands at 5 k-points) and 79 s (bands at 4 k-points) on 16 vCPUs (AMD EPYC).", "HSE06 single point with band energies (9 atoms, 75 k-points, bands at 4 k-points, spin-polarised): 50 s on 32 vCPUs (Intel Xeon).", "PBEsol+U single point, 4 runs (9 atoms, 15 k-points, spin-polarised): 8 to 17 s each on 4 vCPUs, summing to 43 s.", "PBEsol+U search for the lowest filling of the orbitals (9 atoms, 15 k-points, spin-polarised, light settings): 55 s on 4 vCPUs (AMD EPYC).", "Together these used 73 vCPU-minutes."]}}